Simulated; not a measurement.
{"formula": "Li3TaO4", "space_group": "C2/c", "property": "point defect", "of": {"defect": "Li on Ta's site"}, "method": {"name": "HSE06 supercell at one k-point, with the atoms held where r²SCAN left them after a search in PBEsol, and corrected for its size", "program": "VASP 6.6.1, with our DFT code for the band gap and the permittivities, and pydefect 0.10.1 for the correction", "known_error": "This sort of defect wasn't checked systematically, but donors' levels deeper than 0.1 eV were 0.3 eV from measured ones on average, and anion vacancies' 0.5 eV."}, "notes": ["Charges from +4 to −4 were calculated, in a supercell of 128 atoms whose images lie 9.3 Å apart. There, at one mean-value k-point, away from Γ, VASP relaxed 35 defect structures with PBEsol, and then, with r²SCAN, the best at each charge that the defect held. A relaxation stops, often at its first step in the second functional, once it is predicted to gain under 4 meV more in the first or 8 meV in the second, and that gain is counted. One that runs out of steps may have up to 50 meV left. The size correction (after Kumagai and Oba) uses a static permittivity of 14 to 21 by axis.", "The remaining notes are on the crystal's structure and ground state.", "In a wide-gap oxide of Ti, V, Nb, Ta, Mo or W, the gap in r²SCAN is typically 0 to 15% below the measured edge of absorption, by our tests."], "caution": "Some of these results are doubtful; see the notes after them.", "structure": {"cell": {"a": 8.478, "b": 8.494, "c": 9.28, "beta": 117.06}, "sites": [["Li", "8f", 0.0413, 0.1023, 0.1251], ["Li", "8f", 0.1809, 0.3767, 0.3637], ["Li", "8f", 0.1869, 0.1186, 0.8862], ["Ta", "8f", 0.0796, 0.3583, 0.6248], ["O", "8f", 0.0578, 0.3904, 0.1126], ["O", "8f", 0.0606, 0.1372, 0.6179], ["O", "8f", 0.1657, 0.3762, 0.8625], ["O", "8f", 0.1956, 0.1249, 0.3678]], "relaxed_in": "r²SCAN", "starting_structure": "a measured one from the Crystallography Open Database"}, "values": {"host_band_gap_eV": 6.21, "stable_charges": null, "transition_levels": [{"charges": "+3/+2", "above_valence_band_eV": 0.41, "below_conduction_band_eV": 5.8}, {"charges": "+2/-1", "above_valence_band_eV": null, "below_conduction_band_eV": null}, {"charges": "-1/-2", "above_valence_band_eV": 2.59, "below_conduction_band_eV": 3.62}, {"charges": "-2/-4", "above_valence_band_eV": 3.1, "below_conduction_band_eV": 3.11}]}, "ground_state": {"method": "r²SCAN", "program": "our DFT code", "energy_above_hull_meV_per_atom": 0, "magnetic_order": "none"}, "notes_on_the_results": {"notes": ["VASP then ran HSE06 on eight of the defect's structures and on the perfect cell, with the atoms held. Those are the states that were stable in r²SCAN or might become so, and the hybrid hasn't tested any other charge. The valence-band top is the perfect cell's highest level, moved by r²SCAN's step from its k-point to the true top, and the gap of 6.2 eV is HSE06's by our DFT code. These values leave out spin–orbit coupling, which narrows the ground state's gap by 0.05 eV.", "The study in r²SCAN has these doubts. The closed shell at a charge of 0 came out unstable beside a stable open one, from whose structure it wasn't started. So a lower form or spin of it may have been missed, and its energy and levels aren't settled. The hybrid ran only on its structures, so a level beside a charge of 0 isn't settled here either.", "As the Fermi level rises through the gap, the defect's charge seems to go from +3 to +2, then −1, then −2, then −4. (+3/+2) lies 0.41 eV above the valence-band top and 5.80 eV below the conduction-band bottom. (+2/−1) isn't settled, and came out 1.31 eV above the valence-band top and 4.90 eV below the conduction-band bottom. It takes more than one electron at once (negative U), and there the charge +1 lies 0.09 eV higher and 0 lies 1.25 eV higher. (−1/−2) lies 2.59 eV above the valence-band top and 3.62 eV below the conduction-band bottom. (−2/−4) lies 3.10 eV above the valence-band top and 3.11 eV below the conduction-band bottom. It takes more than one electron at once (negative U), and there the charge −3 lies 0.13 eV higher.", "Counting from the valence-band top, the study from r²SCAN's energies, in the same gap, has (+3/+2) at 0.84 eV; (+2/+1) at 1.27 eV; (+1/−1) at 1.32 eV; (−1/−2) at 2.52 eV; (−2/−3) at 2.90 eV; (−3/−4) at 3.23 eV. Not all of that study's levels are settled.", "At a charge of −4, it has 4 O at 1.94 to 2.14 Å, where Ta had 6 O at 1.88 to 2.14 Å (of which 2 O are now 2.38 Å away). At a charge of −2, it has 6 O at 1.88 to 2.15 Å, where Ta had 6 O at 1.88 to 2.14 Å, and lies 0.4 Å off the site. At a charge of −1, with one unpaired electron and 95% of the atoms' spin on two O, it has 6 O at 1.91 to 2.15 Å, where Ta had 6 O at 1.88 to 2.14 Å, and lies 0.5 Å off the site, and 2 O atoms have moved 0.7 to 0.8 Å off their sites. At a charge of +2, it has 6 O at 1.80 to 1.96 Å, where Ta had 6 O at 1.88 to 2.14 Å, and lies 0.9 Å off the site, and 2 O atoms have moved 1.1 to 1.2 Å towards the defect's site. At a charge of +3, with one unpaired electron and 83% of the atoms' spin on four O, it has 6 O at 1.81 to 2.15 Å, where Ta had 6 O at 1.88 to 2.14 Å, and lies 0.7 Å off the site, and one O atom has moved 1.9 Å off its site.", "At a charge of +3, HSE06 leaves a force of 1.0 eV/Å, net of any in the perfect cell, on an atom, so that state might gain up to some tenths of an eV by relaxing.", "This Li has no valence electron left to give once the defect's charge is −4, so at −2 and +2 the further holes are on the host's atoms, some of which may have formed a new bond. Only the nearest neighbours are listed, so longer bonds may be left out.", "In the study in r²SCAN, the last hole at a charge of +3 is bound hardly more deeply, if at all, than one that traps itself in the perfect crystal, which gains 0.82 eV with its self-interaction avoided. So it may belong or pass to the host, and that charge may not be stable. In such a compound of Ta, HSE06's gap may be too wide as well as too narrow, and the levels' depths err with it."]}, "run_times": {"this_property": ["Our DFT code, r²SCAN single point (32 atoms, 32 k-points): 11 s on 4 vCPUs (AMD EPYC).", "Our DFT code, HSE06 single point with band energies (32 atoms, 18 k-points, bands at 3 k-points): 64 s on 16 vCPUs (AMD EPYC).", "Our DFT code, r²SCAN single point with band energies (32 atoms, 72 k-points, bands at 4 k-points): 7 s on 16 vCPUs (AMD EPYC).", "Our DFT code, r²SCAN DFPT Γ-point phonons, permittivity and Born charges with their ground state (32 atoms, 32 k-points, further k-points of its own for the field's response): 52 s on 16 vCPUs (AMD EPYC).", "pydefect, finite-size charge corrections, 45 runs: 2 to 6 s each on 4 vCPUs, summing to 2.4 min.", "Its runs, timed or not, include those on the perfect crystal, and the semilocal search for the defect's structures."]}}